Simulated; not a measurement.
{"formula": "Fr3Pb2F7", "space_group": "I4/mmm", "property": "refractive index and optical absorption", "method": {"name": "r²SCAN with spin–orbit coupling, by independent particles, with the shift that would give HSE06's gap without the coupling, and without excitons, local fields or phonons", "program": "dft", "known_error": "In our tests it missed 15 measured gaps of compounds of Tl, Pb or Bi by 0.4 eV on average, mostly too low, and eight refractive indices were 4% too high."}, "notes": ["Each transition is smeared by 0.1 eV, which limits how well an onset is placed.", "In our tests on five halides of Tl or Pb, HSE06's gap with the coupling was 0.4 to 1.0 eV narrower than the measured one.", "The remaining notes are on the crystal's structure and ground state.", "Nearly all the compounds of Fr from which the hull is built are copies of like elements' compounds, so a missing competing phase is likelier than usual.", "Without spin–orbit coupling, the gap in r²SCAN of a halide of Tl or Pb is typically about 10% too narrow.", "With spin–orbit coupling a gap in r²SCAN is usually too narrow, so it needn't be nearer the real one than the gap without."], "values": {"refractive_index_at_long_wavelengths": 1.71, "electronic_permittivity": 2.94, "refractive_index_at_589_nm": 1.76, "refractive_index_at_589_nm_by_polarisation": {"across c": 1.76, "along c": 1.75}, "birefringence_at_long_wavelengths": 0.008, "birefringence_at_589_nm": 0.016, "abbe_number": 22, "onset_of_direct_absorption_at_1_per_μm_eV": 3.33, "onset_above_band_gap_eV": 0.01, "onset_of_direct_absorption_at_10_per_μm_eV": 4.69, "direct_absorption_at_589_nm_per_μm": 0, "efficiency_of_an_ideal_solar_cell_0.5_μm_thick_by_direct_absorption_percent": 2.0}, "structure": {"cell": {"a": 4.851, "c": 24.954}, "sites": [["Fr", "2a", 0, 0, 0], ["Fr", "4e", 0, 0, 0.1866], ["Pb", "4e", 0, 0, 0.4015], ["F", "2b", 0, 0, 0.5], ["F", "4e", 0, 0, 0.3053], ["F", "8g", 0, 0.5, 0.0979]], "relaxed_in": "r²SCAN", "starting_structure": "a guess, made by putting other elements into another crystal's structure, with its cell estimated from like compounds, by learned potentials and a fit to DFT's volumes"}, "ground_state": {"method": "r²SCAN", "program": "dft", "energy_above_hull_meV_per_atom": 1, "magnetic_order": "none"}, "notes_on_the_results": {"notes": ["Every transition is moved up by 0.66 eV, which without the coupling would make the least direct gap 4.25 eV, as in HSE06. The coupling narrows r²SCAN's least direct gap by 0.91 eV, to 2.67 eV, which the shift makes 3.33 eV. It narrows r²SCAN's band gap by 0.91 eV, and the same change turns the 4.23 eV in HSE06 into 3.32 eV.", "The polarisations' onsets lie close together: their spread, from where one reaches 1 per μm to where all do, is 0.03 eV.", "Up to 10 eV, the mean ε₂, smoothed by 0.1 eV, has peaks of 2.0 at 5.8 eV and 1.8 at 7.6 eV.", "Without the coupling, by the same functional and shift, absorption would reach 1 per μm at 4.25 eV, which is 0.02 eV above its band gap of 4.23 eV; the spread between polarisations would be 0.36 eV; the index at 589 nm would be 1.72; the Abbe number would be 30.3; a film's efficiency would be 0.0%."]}, "run_times": {"this_property": ["r²SCAN single point (12 atoms, 49 k-points): 8 s on 4 vCPUs (AMD EPYC).", "HSE06 single point with band energies (12 atoms, 25 k-points, bands at 5 k-points): 16 s on 16 vCPUs (Intel Xeon).", "r²SCAN+SOC single point with band energies (12 atoms, 49 k-points, with a search for the band edges over many further k-points): 1.8 min on 16 vCPUs (Intel Xeon).", "r²SCAN+SOC single point with independent-particle optics (12 atoms, 72 k-points, 4,608-point k-mesh for the optics, 110 empty bands): 18 min on 32 vCPUs (AMD EPYC).", "r²SCAN single point with independent-particle optics (12 atoms, 72 k-points, 4,608-point k-mesh for the optics, 55 empty bands): 4.5 min on 16 vCPUs (Intel Xeon).", "r²SCAN single point with independent-particle optics (12 atoms, 64 k-points, 55 empty bands, k·p interpolation between the k-points): 82 s on 4 vCPUs (AMD EPYC).", "Together these used 12 vCPU-hours."]}}